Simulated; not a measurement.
{"material": "amorphous Sb₂₉Ge₁₀Se₆₁", "nominal_atomic_percent": {"Ge": 10.0, "Sb": 29.0, "Se": 61.0}, "how_its_cells_were_made": "A learned potential (a NEP) cooled 6 melts of about 100 atoms (starting temperature 1200 K) at 0.7 K/ps, under 0.3 GPa, and another, PET-MAD, annealed them. VASP, in r²SCAN+rVV10 without spin, then relaxed each glass's atoms and volume at 0 K. The melts were cooled under a load, which was chosen to bring six trial glasses near their measured densities. So fast a quench leaves more disorder than a real glass has, and the composition may really crystallise or unmix.", "cell": "Number 3 of 6. One cell's values scatter about the glass's.", "atoms_in_the_cell": {"Ge": 10, "Sb": 28, "Se": 60}, "structure": {"method": "A learned potential's quench, last relaxed in r²SCAN+rVV10 by our DFT code.", "cubic_cell_side_angstrom": 14.513, "positions_angstrom": {"Ge": [[6.31, 12.05, 13.44], [4.36, 7.69, 8.53], [4.08, 9.38, 5.39], [13.32, 5.08, 8.38], [13.34, 13.29, 1.49], [12.38, 10.78, 4.03], [9.83, 3.21, 9.58], [4.13, 3.98, 12.41], [0.84, 8.79, 13.98], [9.23, 7.46, 13.0]], "Sb": [[1.8, 5.1, 0.19], [12.05, 5.03, 12.11], [12.92, 3.19, 5.14], [2.39, 4.03, 8.65], [7.44, 6.12, 10.04], [2.96, 10.02, 10.92], [4.1, 0.65, 4.97], [1.58, 0.21, 12.42], [14.01, 11.79, 8.91], [7.19, 6.56, 4.93], [8.84, 0.58, 3.55], [11.5, 5.0, 2.33], [9.41, 9.44, 3.34], [3.22, 9.06, 2.37], [6.91, 7.7, 0.88], [11.44, 13.58, 6.39], [7.9, 14.45, 7.72], [12.55, 14.31, 8.96], [5.59, 13.5, 2.36], [1.09, 13.71, 6.37], [5.36, 0.53, 11.44], [13.05, 8.59, 10.96], [11.79, 1.65, 0.02], [12.08, 7.53, 5.67], [7.97, 11.5, 10.56], [3.31, 4.16, 4.21], [6.41, 3.13, 1.96], [13.17, 12.66, 12.68]], "Se": [[11.36, 12.81, 0.36], [0.18, 0.98, 8.02], [7.15, 13.16, 4.42], [10.83, 4.76, 4.93], [7.5, 5.94, 13.58], [0.64, 6.68, 12.96], [4.38, 2.93, 6.24], [14.16, 12.17, 3.42], [6.71, 7.71, 8.12], [0.8, 8.92, 9.79], [13.04, 10.03, 6.17], [8.94, 1.04, 9.91], [4.6, 4.33, 10.1], [3.12, 6.14, 7.23], [9.77, 3.76, 11.92], [2.6, 7.75, 4.52], [10.3, 11.86, 3.89], [8.21, 13.19, 12.61], [1.55, 0.81, 4.36], [0.01, 4.86, 6.36], [5.82, 2.55, 13.14], [1.02, 12.39, 11.04], [0.55, 12.62, 14.5], [13.17, 3.89, 14.17], [3.84, 2.44, 2.28], [8.61, 4.69, 8.21], [10.09, 2.91, 1.65], [9.45, 12.39, 7.62], [3.4, 11.19, 3.99], [8.5, 6.52, 2.64], [11.9, 10.76, 10.02], [6.27, 12.75, 9.13], [3.98, 7.57, 10.83], [11.93, 6.99, 8.27], [9.58, 8.38, 5.81], [0.44, 5.16, 10.07], [3.59, 13.64, 7.04], [4.38, 13.44, 13.3], [6.11, 10.21, 11.97], [13.34, 9.81, 13.3], [3.01, 1.07, 10.37], [1.88, 3.31, 12.81], [8.79, 9.28, 14.45], [3.81, 9.87, 7.66], [6.44, 11.32, 1.17], [11.86, 8.86, 2.66], [5.29, 5.54, 3.24], [0.74, 8.65, 1.82], [12.05, 3.02, 8.69], [7.35, 2.57, 4.31], [9.34, 7.87, 10.68], [11.31, 6.81, 13.82], [13.91, 4.19, 2.96], [7.21, 0.6, 1.12], [13.61, 0.85, 12.14], [2.87, 9.89, 13.52], [13.46, 1.08, 1.93], [4.2, 5.81, 13.96], [6.33, 9.04, 4.58], [10.03, 1.19, 6.04]]}}, "density": {"method": "The volume that VASP's r²SCAN+rVV10 gave after the learned potential's quench.", "known_error": "It was about 4% under the measured density in 32 chalcogenide glasses and films.", "g_per_cm3": 4.82}, "thermal_conductivity": {"method": "Calculated by the harmonic theory of Allen and Feldman, in r²SCAN+rVV10 without spin, by our plane-wave PAW DFT code. That relaxed the cell's atoms again at its volume, to 0.003 eV/Å, and found its force constants by perturbation theory, at 300 eV and Γ. They were interpolated to 4×4×4 wavevectors, with the long-ranged forces of the Born charges. A mode's diffusivity sums its couplings to the others by the heat flux, and we gave that sum's delta function a Gaussian's standard deviation of 0.37 meV, which is four spacings of the lower half of the modes. The modes have Bose–Einstein statistics, and the structure is frozen at every temperature. Anharmonicity, the long free paths of sound waves, any electrons' heat and a film's interfaces are left out.", "known_error": "It usually reads low, and it failed its check on changes. For about 35 chalcogenide glasses and films at room temperature, it gave a median of about 0.75 of the measured value, and 0.6 to 1.15 for eight in ten. Most bulk selenides read about 0.7, as did Ge₂Sb₂Te₅, the best-measured film, while one laboratory's films and two Te-rich glasses mostly read high. It followed the changes among bulk Ge–Ga–Se glasses, but among like tellurides it did worse than assuming none. Other temperatures are unchecked, and many such glasses soften or crystallise below 600 K.", "at_300_k_w_per_m_k": 0.145, "along_x_y_and_z_at_300_k_w_per_m_k": [0.136, 0.147, 0.153], "by_temperature_w_per_m_k": {"100 K": 0.131, "150 K": 0.139, "200 K": 0.143, "250 K": 0.145, "300 K": 0.145, "400 K": 0.146, "500 K": 0.147, "600 K": 0.147}}, "dielectric_response": {"method": "Perturbation theory in r²SCAN+rVV10 by our DFT code, on one shifted k-point, with the ions' part from the harmonic modes at Γ. One soft mode can dominate that part in a cell.", "known_error": "These weren't checked against measurements, and defect levels in a quenched cell's gap can inflate them. In 99 chalcogenide cells the electronic constant was a median 6% above that of a method in VASP, and the static one 9%. In this cell, the program warned that the k-points may be too few for this response.", "electronic_dielectric_constant": 8.57, "static_dielectric_constant": 17.6, "mean_born_charges_e": {"Ge": 2.64, "Sb": 2.82, "Se": -1.76}}, "run_times": ["r²SCAN+rVV10 relaxation, perturbation theory with a field and Allen–Feldman sums in our DFT code (98 atoms): 1,012 s on 16 vCPUs (AMD EPYC)."]}